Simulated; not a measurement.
{"formula": "Cs2LiAcBr6", "space_group": "P2_1/c", "property": "relaxed structure and formation energy", "method": {"name": "r²SCAN+rVV10", "program": "dft", "known_error": "On compounds with a large volume per atom in our tests, it missed measured formation enthalpies by 0.06 eV per atom and volumes by 1.7% on average."}, "notes": ["The values with spin–orbit coupling rest on a further run, with no atom moved. All the others leave it out.", "The hull is built from a list of measured and predicted phases of these elements, in the same method. Most of those were relaxed by a learned potential and then loosely by DFT, which in a few left the potential's cell as it was.", "A label such as Br1 counts that element's sites, in the structure's order.", "The formation energy is relative to bcc Cs, bcc Li, fcc Ac and solid Br₂.", "Actinium has no stable isotope, so this crystal is radioactive.", "The gap of a halide in r²SCAN+rVV10 is typically 25 to 35% too narrow, by our tests."], "caution": "Some of these results are doubtful; see the notes after them.", "structure": {"cell": {"a": 7.999, "b": 7.993, "c": 13.903, "beta": 124.92}, "sites": [["Cs", "4e", 0.2439, 0.0246, 0.749], ["Li", "2a", 0, 0, 0], ["Ac", "2d", 0.5, 0, 0.5], ["Br", "4e", 0.1854, 0.2313, 0.4789], ["Br", "4e", 0.2479, 0.7066, 0.4797], ["Br", "4e", 0.2785, 0.0008, 0.2382]], "relaxed_in": "r²SCAN+rVV10", "before_relaxation": {"source": "a calculated one from the Alexandria database", "space_group": "P2_1/c", "cell": {"a": 8.18, "b": 8.189, "c": 14.176, "beta": 125.11}, "sites": [["Cs", "4e", 0.2451, 0.0237, 0.7491], ["Li", "2a", 0, 0, 0], ["Ac", "2d", 0.5, 0, 0.5], ["Br", "4e", 0.1914, 0.2312, 0.4783], ["Br", "4e", 0.248, 0.7132, 0.4794], ["Br", "4e", 0.2815, 0.0039, 0.2406]]}}, "values": {"formation_energy_eV_per_atom": -2.109, "energy_above_hull_meV_per_atom": 42, "cohesive_energy_eV_per_atom": 3.7, "band_gap_eV": 5.17, "gap_is_direct": true, "least_direct_gap_eV": 5.17, "density_g_per_cm3": 4.46, "volume_Å3_per_atom": 36.45, "magnetic_order": "none", "formation_energy_with_spin_orbit_eV_per_atom": -2.106, "band_gap_with_spin_orbit_eV": 5.08, "least_direct_gap_with_spin_orbit_eV": 5.08, "dimensions_of_bonding": 3, "is_polar": false, "nearest_neighbours_Å": {"Li–Br": 2.72, "Ac–Br": 3.0, "Cs–Br": 3.68}, "neighbours": {"Cs": "10 Br at 3.68 to 4.29 Å [2 more Br at 4.54 to 4.57 Å]", "Li": "6 Br (4 at 2.72 and 2 at 2.74 Å) [LiBr₆ octahedron]", "Ac": "6 Br at 3.00 Å [AcBr₆ octahedron]", "Br1": "1 Li at 2.72 Å, 1 Ac at 3.00 Å and 3 Cs (1 at 3.68, 1 at 3.88 and 1 at 3.99 Å)", "Br2": "1 Li at 2.72 Å, 1 Ac at 3.00 Å and 3 Cs (1 at 3.69, 1 at 3.91 and 1 at 3.99 Å)", "Br3": "1 Li at 2.74 Å, 1 Ac at 3.00 Å and 4 Cs at 3.73 to 4.29 Å"}, "lowest_mixture_of_other_formulas": [{"formula": "Cs2AcBr5", "space_group": "Pnma", "share_of_atoms": 0.8, "formation_energy_eV_per_atom": -2.255, "structure_is_by_analogy": true}, {"formula": "LiBr", "space_group": "Fm-3m", "share_of_atoms": 0.2, "formation_energy_eV_per_atom": -1.736, "structure_is_from": "the Materials Project"}], "energy_above_that_mixture_meV_per_atom": 42}, "notes_on_the_results": {"notes": ["DFT reaches this structure both by itself and after a learned potential has taken the relaxation's first steps. No distortion of lower symmetry was looked for, except any that an order of spins or orbitals brings, so the crystal may be unstable against one.", "Through its 6 Br, Li shares corners with 6 Ac. Through its 6 Br, Ac shares corners with 6 Li. That count leaves out Cs.", "Another structure of this formula, one built by analogy with a form of Cs₂LiPrBr₆, in space group Fm-3m, lies 3 meV per atom above the crystal, which counts as a tie, and has nearly the same volume.", "No moments survive from a start with parallel spins.", "The band gap is direct, at Γ. The valence bands are as high at a point near k = (0.33, 0.33, −0.33), to within 0.01 eV. Here k is in the reciprocal axes of the conventional cell."]}, "run_times": {"relaxation_and_ground_state": ["The learned potential PET-MAD, first guess at the structure, which DFT may not use (20 atoms): 11 s on 4 vCPUs (AMD EPYC).", "r²SCAN+rVV10 single point, 2 runs (20 atoms, 18 k-points, spin-polarised): 44 s to 2.6 min each on 16 vCPUs (Intel Xeon).", "r²SCAN+rVV10 single point (20 atoms, 8 k-points): 58 s on 4 vCPUs (Intel Xeon).", "r²SCAN+rVV10 relaxation, 3 runs (20 atoms): from 52 s (60 k-points, 2 steps) to 15 min (18 k-points, 14 steps) on 16 vCPUs (Intel Xeon), summing to 17 min.", "r²SCAN+rVV10 single point with band energies, 2 runs (20 atoms, 18 k-points): 26 s (bands at 30 k-points) and 47 s (bands at 50 k-points) on 16 vCPUs (Intel Xeon).", "r²SCAN+rVV10+SOC single point with band energies (20 atoms, 8 k-points, bands at 13 k-points): 5.2 min on 16 vCPUs (Intel Xeon).", "Together these used 7.2 vCPU-hours."]}}